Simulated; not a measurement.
{"formula": "C8H8N2S", "space_group": "P-1", "property": "band gap", "method": {"name": "HSE06, without phonons or spin–orbit coupling, but for the values that name the coupling", "program": "dft", "known_error": ""}, "notes": ["Coordinates of k are in the reciprocal axes of the conventional cell."], "structure": {"cell": {"a": 6.677, "b": 7.496, "c": 7.931, "alpha": 72.67, "beta": 80.84, "gamma": 90.18}, "sites": [["C", "2i", 0.0265, 0.3527, 0.2244], ["C", "2i", 0.0439, 0.6981, 0.5783], ["C", "2i", 0.0832, 0.1935, 0.5435], ["C", "2i", 0.1578, 0.8052, 0.2198], ["C", "2i", 0.2454, 0.8435, 0.0415], ["C", "2i", 0.2829, 0.6958, 0.3403], ["C", "2i", 0.2867, 0.1403, 0.4714], ["C", "2i", 0.4631, 0.6527, 0.251], ["H", "2i", 0.0438, 0.2268, 0.1816], ["H", "2i", 0.0837, 0.5614, 0.8456], ["H", "2i", 0.1748, 0.4287, 0.1854], ["H", "2i", 0.1884, 0.9279, 0.9242], ["H", "2i", 0.2779, 0.0718, 0.3687], ["H", "2i", 0.3516, 0.047, 0.5804], ["H", "2i", 0.3903, 0.2642, 0.4087], ["H", "2i", 0.416, 0.4285, 0.6931], ["N", "2i", 0.0262, 0.1403, 0.7178], ["N", "2i", 0.2219, 0.6443, 0.5212], ["S", "2i", 0.4729, 0.7447, 0.0264]], "relaxed_in": "r²SCAN+rVV10", "starting_structure": "a measured one from the Crystallography Open Database"}, "values": {"band_gap_eV": 2.95, "gap_type": "indirect", "valence_top_at": "zone-boundary point k = (0, 0.5, 0.5)", "conduction_bottom_at": "zone-boundary point k = (0.5, −0.5, 0)", "least_direct_gap_eV": 3.01, "least_direct_gap_at": "zone-boundary point k = (0.5, −0.5, 0)", "band_gap_with_spin_orbit_eV": 2.95}, "ground_state": {"method": "r²SCAN+rVV10", "program": "dft", "energy_above_hull_meV_per_atom": 224, "band_gap_eV": 2.28, "magnetic_order": "none"}, "notes_on_the_results": {"notes": ["Spin–orbit coupling doesn't change the gap in r²SCAN on this structure, and so is taken not to change HSE06's.", "The remaining notes are on the crystal's structure and ground state.", "Its volume ends 8% smaller than in the measured structure from which it began. The calculation leaves out thermal and zero-point expansion."]}, "run_times": {"this_property": ["HSE06 single point with band energies (38 atoms, 30 k-points, bands at 6 k-points): 27 s on 16 vCPUs (Intel Xeon).", "r²SCAN single point, 2 runs (38 atoms): 6 s (30 k-points) and 14 s (96 k-points) on 16 vCPUs (Intel Xeon).", "r²SCAN single point with band energies, 3 runs (38 atoms, 30 k-points): from 6 s (bands at 59 k-points) to 16 s (bands at 125 k-points) on 16 vCPUs, summing to 37 s.", "r²SCAN+SOC single point with band energies (38 atoms, 30 k-points, with a search for the band edges over many further k-points): 24 s on 16 vCPUs (Intel Xeon).", "Together these used 29 vCPU-minutes.", "Of these, the runs added for a study of the band edges with spin–orbit coupling (methods run: r²SCAN, r²SCAN+SOC) used 22 vCPU-minutes.", "A calculation may also rest on runs that weren't added for it."]}}